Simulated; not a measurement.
{"formula": "ZnMoO4·H2O", "space_group": "C2/c", "property": "relaxed structure and formation energy", "method": {"name": "r²SCAN", "program": "dft", "known_error": "On oxides and halides in our tests, it missed measured formation enthalpies by 0.07 eV per atom and volumes by 1% on average. Its competing phases and elements may have used any of our builds. Put on one zero, their energies agreed within 0.13 meV per atom in nine of ten, but about one magnetic run in fifty ended in another state."}, "notes": ["The hull is built from a list of measured and predicted phases of these elements, in the same method. Most of those were relaxed by a learned potential and then loosely by DFT, which in a few left the potential's cell as it was.", "In our tests the cohesive energies of 22 transition metals missed by 0.4 eV per atom on average, and a compound carries its elements' errors in proportion.", "The formation energy leaves out zero-point energy, which matters with so much hydrogen.", "A label such as O1 counts that element's sites, in the structure's order.", "The formation energy is relative to hcp Zn, bcc Mo, O₂ molecules and H₂ molecules.", "Our list of phases has no other structure of this formula, so none was compared.", "In a wide-gap oxide of Ti, V, Nb, Ta, Mo or W, the gap in r²SCAN is typically 0 to 15% below the measured edge of absorption, by our tests."], "structure": {"cell": {"a": 7.157, "b": 8.544, "c": 8.022, "beta": 118.54}, "sites": [["Zn", "4a", 0, 0, 0], ["Mo", "4e", 0, 0.3195, 0.25], ["O", "4e", 0, 0.8725, 0.25], ["O", "8f", 0.1212, 0.2034, 0.1449], ["O", "8f", 0.2014, 0.4356, 0.4254], ["H", "8f", 0.1243, 0.1973, 0.8036]], "relaxed_in": "r²SCAN", "before_relaxation": {"source": "a calculated one from the Open Quantum Materials Database", "space_group": "C2/c", "cell": {"a": 7.069, "b": 8.123, "c": 7.561, "beta": 116.6}, "sites": [["Zn", "4a", 0, 0, 0], ["Mo", "4e", 0, 0.338, 0.25], ["O", "4e", 0, 0.8624, 0.25], ["O", "8f", 0.1341, 0.2119, 0.1481], ["O", "8f", 0.1946, 0.4559, 0.4437], ["H", "8f", 0.1284, 0.2106, 0.8056]]}}, "values": {"formation_energy_eV_per_atom": -1.661, "energy_above_hull_meV_per_atom": 9, "cohesive_energy_eV_per_atom": 4.55, "band_gap_eV": 3.64, "gap_is_direct": false, "least_direct_gap_eV": 3.71, "density_g_per_cm3": 3.75, "volume_Å3_per_atom": 11.97, "magnetic_order": "none", "dimensions_of_bonding": 3, "is_polar": false, "nearest_neighbours_Å": {"O–H": 0.98, "Mo–O": 1.76, "Zn–O": 2.0}, "neighbours": {"Zn": "6 O (2 at 2.00, 2 at 2.04 and 2 at 2.28 Å) [ZnO₆ octahedron, uneven bonds, angles 85 to 95°]", "Mo": "4 O (2 at 1.76 and 2 at 1.77 Å) [MoO₄ tetrahedron]", "O1": "2 H at 0.98 Å (105° apart) and 2 Zn at 2.28 Å (Zn–O–Zn 123°)", "O2": "1 Mo at 1.77 Å and 1 Zn at 2.04 Å (Mo–O–Zn 125°)", "O3": "1 Mo at 1.76 Å and 1 Zn at 2.00 Å (Mo–O–Zn 138°)", "H": "1 O at 0.98 Å, facing 1 O at 1.87 Å (O–H···O 163°)"}, "shortest_distances_of_other_pairs_Å": {"Zn–Mo": 3.39}, "lowest_mixture_of_other_formulas": [{"formula": "ZnMoO4", "space_group": "P2/c", "share_of_atoms": 0.667, "formation_energy_eV_per_atom": -1.983, "structure_is_from": "the Materials Project"}, {"formula": "H2O", "space_group": "Cmc2_1", "share_of_atoms": 0.333, "formation_energy_eV_per_atom": -1.045, "structure_is_from": "the Materials Project"}], "energy_above_that_mixture_meV_per_atom": 9}, "notes_on_the_results": {"notes": ["DFT reaches this structure both by itself and after a learned potential has taken the relaxation's first steps. No distortion of lower symmetry was looked for, except any that an order of spins or orbitals brings, so the crystal may be unstable against one.", "Through its 6 O, Zn shares corners with 2 Zn (Zn–O–Zn 123°) and 4 Mo. Through its 4 O, Mo shares corners with 4 Zn.", "The ZnMoO₄ in the mixture lies 2 meV per atom below a measured form, which is in space group P-1 (COD 1528282).", "No moments survive from a start with parallel spins.", "The band gap is indirect, from a point near k = (0.54, 0.01, −0.4) to the zone-boundary point k = (0, 1, 0). The least direct gap lies at the zone-boundary point k = (0, 1, 0). Here k is in the reciprocal axes of the conventional cell."]}, "run_times": {"relaxation_and_ground_state": ["The learned potential PET-MAD, first guess at the structure, which DFT may not use (18 atoms): 11 s on 4 vCPUs (AMD EPYC).", "r²SCAN single point, 2 runs (18 atoms, spin-polarised): 20 s (48 k-points) and 28 s (45 k-points) on 4 vCPUs (Intel Xeon).", "r²SCAN single point (18 atoms, 175 k-points): 15 s on 16 vCPUs (Intel Xeon).", "r²SCAN relaxation (18 atoms, 45 k-points, 5 steps): 6 s on 16 vCPUs (Intel Xeon).", "r²SCAN relaxation (18 atoms, 32 k-points, 8 steps): 27 s on 4 vCPUs (Intel Xeon).", "r²SCAN single point with band energies (18 atoms, 45 k-points, bands at 102 k-points): 9 s on 16 vCPUs (Intel Xeon).", "r²SCAN single point with band energies, 2 runs (18 atoms, 45 k-points): 15 s (bands at 17 k-points) and 18 s (bands at 28 k-points) on 4 vCPUs (Intel Xeon).", "Together these used 16 vCPU-minutes."]}}